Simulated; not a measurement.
{"formula": "CsZnF4", "space_group": "C2/c", "property": "Bader charges", "method": {"name": "r²SCAN, with Bader's analysis of the density", "program": "our DFT code", "known_error": "In our tests on over 100 crystals, our DFT code's and VASP's mean charges of an element differed by 0.01 e in the median, and by about 0.3 e at most, in perchlorates, where our DFT code's match a calculation with all the electrons."}, "notes": ["A Bader charge is not an oxidation state: in a salt it's usually smaller, and in an alloy it also counts how the atoms share the space.", "Our own script averages the atoms' charges, and gives any maximum of the density on a bond between two like atoms of a non-metal or metalloid to those atoms.", "The remaining notes are on the crystal's structure and ground state.", "r²SCAN can choose the wrong magnetic order, or give one to a crystal that really has none."], "caution": "The crystal's structure or ground state is in some doubt; see the notes after the results.", "values": {"mean_charges_e": {"Cs": 0.94, "Zn": 1.74, "F": -0.67}, "mean_basin_volumes_Å3": {"Cs": 32.8, "Zn": 7.5, "F": 14.4}}, "structure": {"cell": {"a": 13.642, "b": 5.638, "c": 5.552, "beta": 113.27}, "sites": [["Cs", "4e", 0, 0.238, 0.25], ["Zn", "4c", 0.25, 0.25, 0], ["F", "8f", 0.1039, 0.2769, 0.8488], ["F", "8f", 0.2368, 0.0449, 0.2546]], "relaxed_in": "r²SCAN", "starting_structure": "a calculated one from the Alexandria database"}, "ground_state": {"method": "r²SCAN", "program": "our DFT code", "energy_above_hull_meV_per_atom": 17, "magnetic_order": "antiferromagnetic"}, "notes_on_the_results": {"notes": ["The remaining notes are on the crystal's structure and ground state.", "Where a spin is spread over several atoms, as here, the gap in r²SCAN was typically about half of HSE06's in our tests."]}, "run_times": {"this_property": ["Our DFT code, r²SCAN single point with Bader charges (24 atoms, 100 k-points, spin-polarised): 77 s on 16 vCPUs (Intel Xeon)."]}}